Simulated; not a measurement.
{"material": "amorphous SiO₂/largely crystalline HfO₂ with an oxide layer of 50% Ce and 50% Sc", "family": "dipole layers between amorphous silica and largely crystalline hafnia", "design": {"dopant": "Sc", "codopant": "Ce", "share": 50}, "added_cations_1e14_per_cm2": {"Ce": 3.63, "Sc": 3.63}, "method": "Learned potentials made this structure. NEP89 quenched the two films, and PET-MAD relaxed them, and then, with every mass set to 25 u, melted the middle of the stack at 5000 K, held it at 3200 K for 4.5 ps, cooled it to 1400 K in 9 ps and then to 100 K, and relaxed it. r²SCAN in our DFT code at 500 eV (PAW, Γ point, dipole correction) then relaxed it for up to 12 steps, towards 0.12 eV/Å. Atoms tagged 0 stayed where the potentials put them, and those tagged 2 moved as one body. The undoped stacks' and crystalline oxides' values were calculated beforehand in our DFT code, with the same PAW files. A threshold shift is the vacuum step of a blank, which is the same stack with a layer of HfO₂, less this stack's.", "check_against_measurements": {"summary": "This method missed its check against measured shifts twice. At first, against the stack with no layer, only three of La, Al, Y, Mg and Sc had the right sign, where four were asked. The blank was brought in after that, and Ti, Ta, Sr and three lanthanides were tried, the last with Y standing in for them in the melt. Differences between layers were then 0.32 V off (root mean square), where 0.25 was allowed and predicting no change gives 0.44. Against the blank, ten of the 11 shifts were too negative, and two of the three measured as positive weren't reproduced. The most negative shift was about twice the largest reported for it, and for the four new elements with negative measured shifts, differences were no better than predicting none. So the check supports a large change's direction, and not its size. Most measured doses are unknown, and two values are inferred from abstracts. The other elements, and the gap, thickness and energy, are unchecked.", "properties": {"threshold shift": {"bar": "missed, with differences between layers 0.32 V off, where 0.25 was allowed and predicting no change gives 0.44, and two of three measured positive shifts not reproduced", "least_change_taken_as_resolved": "0.75 V"}}}, "limits": "There is no silicon channel, gate metal or fixed charge, and the layer was put at the interface by hand. The potentials have no explicit long-range electrostatics. PET-MAD's energies favour large dipoles more than r²SCAN's do, so it probably exaggerates differences between layers. The slab's free faces can set its gap. The melt's height is fixed by an assumed volume for each oxide, which the added thickness mostly repeats.", "zero_of_the_shifts": "The blank only adds HfO₂ to HfO₂, which should shift nothing, yet its vacuum step lies 0.26 ± 0.05 V from that of the stack with no layer, for an unknown cause. So the zero of these shifts is unsure by about that much, and those from the blank were mostly more negative than the measured ones.", "cells": 126, "threshold_shift_V": {"mean": -0.417, "standard_error": 0.062}, "added_thickness_angstrom": {"mean": 2.539, "standard_error": 0.02}, "slab_gap_r2SCAN_plus_HSE06_opening_eV": {"mean": 2.77, "standard_error": 0.043}, "energy_per_cation_from_crystalline_oxide_eV": {"mean": 0.361, "standard_error": 0.032}, "single_cells_shifts_V": [-0.23, -0.18, -0.45, -0.65, -1.56, 0.71, 0.76, -0.51, -0.7, -0.25, 0.21, -0.33, 0.21, -0.22, 0.47, -0.98, -0.78, -0.93, -1.31, 0.93, -0.02, -0.28, -0.29, 0.24, -1.11, -1.54, 0.32, -0.7, 0.12, -1.04, -0.07, -1.66, 0.6, -0.33, -1.1, -0.31, -0.45, -0.36, -0.44, -0.15, -1.08, -0.72, -0.46, 0.74, 1.12, 0.51, -0.07, -0.48, -0.3, -1.18, -0.24, 0.18, -0.59, -0.7, -0.8, 0.39, -0.55, -0.54, 0.09, -0.46, -1.42, -1.13, -0.56, 0.53, -1.27, 0.09, 0.33, -0.61, -1.88, 1.42, -0.42, -0.95, -0.98, -1.54, -0.51, -1.23, -1.41, -1.61, -1.25, 1.09, -0.83, -0.68, -0.48, -2.05, -0.48, -0.18, -0.37, -1.0, -0.31, -1.38, -0.16, 0.17, -0.55, -1.71, -0.94, -0.04, -0.35, -0.82, -0.72, 0.14, 0.6, -1.41, -0.43, 0.04, 0.66, -0.58, -0.02, -1.05, 0.21, -1.59, 0.02, 0.14, 1.07, -0.48, -0.98, 0.44, -0.98, 0.07, -1.13, -0.15, 0.44, -0.93, -0.81, 0.43, -0.69, 0.13], "report": "Means over 126 cells, each ± its standard error. Learned potentials melted, quenched and relaxed them, and r²SCAN relaxed their middles further.\nLeft out: 1 because an atom of the melt reached an outer face; 1 because the gap was under 0.2 eV.\nThreshold shift from the blank: −0.42 ± 0.06 V. Single cells scatter by 0.70 V, with quartiles of −0.94, −0.45 and +0.09 V.\nThat is a dipole of −0.15 ± 0.02 D for each added cation, counted positive where the hafnia's side is positive.\nFrom the stack with no layer, the shift would be −0.15 ± 0.07 V. The check against measurements didn't settle which zero is better.\nFormal ionic charges on the same atoms, with no electronic screening, would give −2.02 ± 0.37 V from the blank.\nIn 4 of the cells, HSE06 at fixed atoms moves the shift by −0.04 ± 0.03 V. That isn't included.\nNo measured shift was compared for Ce.\nMeasured with Sc alone, in other stacks: −0.05 V for a whole film of its oxide, with fixed charge taken out (Adachi et al., ECS Transactions 11(4), 157, 2007).\nCe: effective coordination number 4.8, with Ce–O bonds of 2.22 Å. Of its oxygens, 42% also bind Si and 53% Hf. Its depths have a standard deviation of 2.0 Å.\nSc: effective coordination number 4.9, with Sc–O bonds of 2.07 Å. Of its oxygens, 42% also bind Si and 56% Hf. Its depths have a standard deviation of 2.1 Å.\nAgainst the stack with no layer, Si–O–Si bridges change by −3.4 ± 0.2 a cell, and oxygens on just one Si by +6.9 ± 0.4. Against the blank, whose HfO₂ itself opens about two bridges, they change by −1.4 ± 0.2 and +2.8 ± 0.4.\nThickness added to the stack with no layer: +2.54 ± 0.02 Å. The melt was held 2.59 Å taller, by an assumed 35.6 Å³ for each added cation with its oxygen, so this thickness mostly repeats an input.\nGap of the whole slab: 2.77 ± 0.04 eV, against 5.09 in the blank. It is r²SCAN's mean of 1.29 eV, plus the 1.48 eV that HSE06 adds in 4 of the cells.\nIn r²SCAN the highest filled state lies 94% on O, with 46% in the two unmelted outer layers. In r²SCAN the lowest empty state lies 96% on Ce, with 0% in the two unmelted outer layers. A state's shares are as our DFT code divides it among the atoms, and another division would give other shares.\nEnergy to take in a cation from CeO₂ (space group 225, relaxed in r²SCAN in VASP) and Sc₂O₃ (space group 206, relaxed in r²SCAN in VASP): +0.36 ± 0.03 eV. It includes what the fast quench leaves in the glass.\nr²SCAN's root mean square force on the melted atoms was 0.25 eV/Å before it relaxed them. The largest force left in a cell has a median of 0.11 eV/Å, and is at most 3.21.", "run_times": ["melt and quench of 2 cells with the learned potential PET-MAD, 64 runs (166 atoms): 2,159 to 4,455 s each on 4 vCPUs (AMD EPYC, Intel Xeon).", "r²SCAN relaxation in our DFT code, 127 runs (166 atoms): 387 to 5,953 s each on 16 vCPUs (AMD EPYC, Intel Xeon).", "HSE06 single point in our DFT code, 4 runs (166 atoms): 468 to 1,099 s each on 16 vCPUs (AMD EPYC, Intel Xeon)."]}